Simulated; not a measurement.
{"formula": "Sc6GeSe5", "space_group": "C2/m", "property": "plasma frequency and Fermi velocity", "method": {"name": "r²SCAN", "program": "The DFT code and BoltzTraP2 26.3.1", "known_error": "In our tests on 28 metals, its plasma frequencies missed the measured ones by 13% in the median and were mostly too high, most of all in the magnets Fe and FeSn, at 1.7 and 2.6 times the measured."}, "notes": ["BoltzTraP2 interpolated the bands from 4906 irreducible k-points. The sums over the Fermi surface are at 300 K, without spin–orbit coupling. The plasma frequency is Drude's, unscreened. All electrons are taken to have one mean free path λ, which isn't calculated. Correlations that make electrons heavier are left out."], "structure": {"cell": {"a": 6.708, "b": 11.624, "c": 6.71, "beta": 109.44}, "sites": [["Sc", "4i", 0.2393, 0, 0.7583], ["Sc", "8j", 0.2404, 0.1602, 0.2417], ["Ge", "2a", 0, 0, 0], ["Se", "2d", 0, 0.5, 0.5], ["Se", "4g", 0, 0.3338, 0], ["Se", "4h", 0, 0.1699, 0.5]], "relaxed_in": "r²SCAN", "starting_structure": "a calculated one from the Alexandria database"}, "values": {"plasma_frequency_eV": 4.03, "rms_fermi_velocity_1e5_m_per_s": 5.01, "resistivity_times_mean_free_path_1e-16_ohm_m2": 16.1, "lowest_plasma_frequency_eV": 3.75, "highest_plasma_frequency_eV": 4.26, "resistivity_times_mean_free_path_along_best_axis_1e-16_ohm_m2": 14.8, "resistivity_times_mean_free_path_along_worst_axis_1e-16_ohm_m2": 18.4}, "ground_state": {"method": "r²SCAN", "program": "dft", "energy_above_hull_meV_per_atom": 0, "magnetic_order": "none"}, "notes_on_the_results": {"notes": ["The plasma frequency is 4.26 eV at 34° from the normal to the ab plane, 4.07 along b and 3.75 at 34° from a, with a root mean square of 4.03.", "The resistivity times λ is 14.8 × 10⁻¹⁶ Ω m² at 32° from the normal to the ab plane, 15.6 along b and 18.4 at 32° from a, with a harmonic mean of 16.1."]}, "run_times": {"this_property": ["r²SCAN single point with band energies, 11 runs (12 atoms, 192 k-points): from 12 s (bands at 94 k-points) to 85 s (bands at 1,828 k-points) on 16 vCPUs (AMD EPYC), summing to 7.3 min.", "BoltzTraP2, band interpolation and Boltzmann transport, 4 runs (12 atoms, 6 bands): from 4 s (94 irreducible k-points) to 16 s (1,828 irreducible k-points) on 4 vCPUs (AMD EPYC), summing to 30 s.", "BoltzTraP2, band interpolation and Boltzmann transport (12 atoms, 6 bands, 4,906 irreducible k-points): 54 s on 32 vCPUs (Intel Xeon).", "Together these used 2.5 vCPU-hours."]}}